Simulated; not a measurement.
{"formula": "MnF2", "space_group": "P4_2/mnm", "property": "sound speeds, the Debye temperature, and rough estimates of the thermal conductivity", "method": {"name": "Christoffel's equation for sound, starting from the crystal as relaxed in r²SCAN+D4", "program": "dft", "run_in": "r²SCAN+D4", "by_quantity": ["Debye temperature, longitudinal speed of sound, transverse speed of sound: r²SCAN+D4, from the elastic constants"], "in_general": "The elastic constants, from strained cells in the ground state's own method, give the speeds and the Debye temperature. Cahill's model gives the conductivity of a glass, and Slack's formula a rough one for the crystal, with no scattering calculated and the anharmonicity guessed from Poisson's ratio. In our test on 51 measured crystals, with r²SCAN's elastic constants, Slack's was typically off by a factor of 2.6, either way. The ground state's own program gives the stresses. Our own scripts fit the elastic constants to them, and apply the published formulas."}, "values": {"longitudinal_sound_speed_of_a_polycrystal_in_km/s": 5.85, "shear_sound_speed_of_a_polycrystal_in_km/s": 2.66, "Debye_mean_of_the_sound_speeds_in_km/s": 2.89, "highest_sound_speed_in_any_direction_in_km/s": 6.62, "lowest_sound_speed_in_any_direction_in_km/s": 1.44, "acoustic_impedance_of_a_polycrystal_in_MRayl": 23.3, "Debye_temperature_from_the_elastic_constants_in_K": 367, "least_lattice_thermal_conductivity_at_300_K_by_Cahill's_model_in_W/(m_K)": 0.98, "lattice_thermal_conductivity_at_300_K_by_Slack's_formula_in_W/(m_K)": 2.0}, "structure": {"cell": {"a": 4.854, "c": 3.29}, "sites": [["Mn", "2a", 0, 0, 0], ["F", "4f", 0.3037, 0.3037, 0]], "relaxed_in": "r²SCAN+D4", "starting_structure": "a measured one from the Crystallography Open Database"}, "notes_on_the_results": {"notes": ["Sound, from the elastic constants by the DFT code's r²SCAN+D4: in a polycrystal 5.85 km/s lengthwise and 2.66 in shear, from a bulk modulus of 98.8 GPa, a shear modulus of 28.1 GPa and a density of 3.98 g/cm³. Its acoustic impedance is 23.3 MRayl.", "The three waves' speeds in km/s are 5.23, 4.30 and 2.66 along a; 6.56, 2.66 and 2.66 along c. Over all directions they range from 1.44 to 6.62.", "Debye temperature: 367 K, from a mean speed of 2.89 km/s, which is over the single crystal's directions and weights the slowest waves most.", "Cahill's model gives 0.98 W/(m K) at 300 K for the conductivity that its lattice would have as a glass, which is roughly the least that it could have.", "Slack's formula gives 2 W/(m K) at 300 K, for 6 atoms in the primitive cell and a Grüneisen parameter of 2.31, which is only guessed from Poisson's ratio, 0.37. No scattering of phonons was calculated.", "A scan of these strained cells with the program dftd4 found no sharp step in D4."]}, "run_times": {"this_calculation": ["r²SCAN+D4 relaxation in a fixed cell for the elastic constants, 2 runs (6 atoms, 216 k-points, spin-polarised, 5 steps): 19 to 58 s each on 16 vCPUs (Intel Xeon).", "r²SCAN+D4 relaxation in a fixed cell for the elastic constants, 3 runs (6 atoms, 216 k-points, spin-polarised): from 23 s (2 steps) to 43 s (4 steps) on 4 vCPUs (Intel Xeon), summing to 91 s.", "dftd4, D4 dispersion coefficients under strain (6 atoms): 1 s on 4 vCPUs (AMD EPYC).", "Together these used 27 vCPU-minutes."]}}